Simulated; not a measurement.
{"formula": "ScPd2Cu3", "space_group": "C2/c", "property": "orbital make-up of the electronic states", "method": {"name": "r²SCAN, with Löwdin's projections of the states", "program": "our DFT code", "known_error": "In our tests on 61 crystals, our DFT code and VASP agreed within 0.05 eV on a centre and 1 point on a share nine times in ten, but another choice of orbitals often changes a share by 10 to 60% of itself, and typically moves a centre by 0.1 eV, or by 0.3 for an early metal's d and 0.7 for a metal's p."}, "notes": ["Our DFT code projects the states on free atoms' orbitals, made orthogonal by Löwdin's method, and our own script averages over energy, so counts and shares are approximate.", "A shell's centre is the mean energy of the middle 80% of its filled states, over all its element's atoms, and its marks are the means around their 10% and 90% points. Its count includes its share of the bonds, so a formally empty shell has one too.", "Energies are from the Fermi level, and states are counted down to −12 eV, or −17 for Sc 3d. A shell may have gaps between its marks, so its centre is a mean and needn't be a level. Weight in a distant band can pull a mark far out, and the centre too.", "Densities of states are of both spins, and are converged to about 5%, except beside narrow peaks and in dips. Those at the Fermi level are averaged over about 0.1 eV, so beside a steep edge they take in its tail.", "The d shell of Sc is wide enough to take in part of the neighbours' states, so its weight in the filled states and at the Fermi level can be too high."], "caution": "Some of these results are doubtful; see the notes after them.", "structure": {"cell": {"a": 5.329, "b": 8.1, "c": 7.909, "beta": 98.96}, "sites": [["Sc", "4e", 0, 0.1334, 0.25], ["Pd", "8f", 0.1543, 0.1407, 0.6121], ["Cu", "4e", 0, 0.5812, 0.25], ["Cu", "8f", 0.1572, 0.3832, 0.0494]], "relaxed_in": "r²SCAN", "starting_structure": "a calculated one from the Alexandria database"}, "values": {"filled_shells": {"Sc 3d": {"electrons_per_atom": 1.8, "centre_eV": -2.79, "lower_mark_eV": -5.0, "upper_mark_eV": -0.3}, "Pd 4d": {"electrons_per_atom": 9.4, "centre_eV": -3.21, "lower_mark_eV": -4.8, "upper_mark_eV": -1.5}, "Cu 3d": {"electrons_per_atom": 9.8, "centre_eV": -2.83, "lower_mark_eV": -4.3, "upper_mark_eV": -1.6}}, "states_at_the_fermi_level_per_eV_per_atom": 0.38, "mean_states_per_eV_per_atom_in_ranges_from_the_fermi_level": {"−1.5 to 0 eV": 0.6, "−0.3 to 0 eV": 0.4, "0 to 0.3 eV": 0.39, "0 to 1.5 eV": 0.4}, "shares_at_the_fermi_level_percent": {"Sc 3d": 26, "Cu 3d": 14, "Pd 4d": 12, "the rest": 48}, "states_at_the_fermi_level_per_eV_per_atom_of_its_element": {"Sc 3d": 0.59, "Pd 4d": 0.14, "Cu 3d": 0.1}}, "ground_state": {"method": "r²SCAN", "program": "our DFT code", "energy_above_hull_meV_per_atom": 101, "magnetic_order": "none"}, "notes_on_the_results": {"notes": ["Within 1.5 eV of the Fermi level the density of states, per eV and atom and averaged over about 0.1 eV, is highest (2.29) at the lower end of that range. Within 1.5 eV of the Fermi level it is lowest (0.30) at −0.95 eV.", "The rest of the states lies in shells that aren't named, such as most elements' outer s, or in no orbital, as between the atoms. At the Fermi level it is so large that the named shells are a poor description. Most metals' empty p shells aren't projected on, so their neighbours' counts and shares take in part of that weight."]}, "run_times": {"this_property": ["Our DFT code, r²SCAN single point with density of states (12 atoms, 320 k-points, 2,025-point k-mesh for the density of states): 82 s on 16 vCPUs (Intel Xeon)."]}}